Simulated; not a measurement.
{"material": "amorphous B₂O₃ on SiGe", "family": "amorphous insulators on silicon, germanium and other cubic channels", "design": {"channel": "SiGe", "host": "B", "guest": null, "share": 0.3, "nitrogen": 0}, "what": "one periodic stack of amorphous B₂O₃ and SiGe(001), with two interfaces", "formula": "B60Ge44O106Si44", "method": "A stack is periodic, with two abrupt interfaces on SiGe(001), and has no native oxide, interlayer, hydrogen or fixed charge. The insulator has just enough extra anions to take the electrons of the faces' cut bonds. The channel is an unstrained, ordered cell of eight atoms, and not a random alloy. The insulator was melted and quenched between the faces by the learned potential PET-MAD, with every mass set to 25 u, under restraints that keep the channel whole, its back bonds free of anions, the anions apart and the film unpolarised. Then r²SCAN relaxed it for up to about eight steps at one k-point, with the channel's inner planes held, and lined up the two sides by the potentials at their atoms. The insulator's edges are medians over 6 cells of the glass alone, which PET-MAD quenched and r²SCAN relaxed. They are from PBE0 with 1/ε∞ of exact exchange, in one snapshot of PET-MAD's zero-point and 300 K vibrations. The channel's edges are HSE06's at r²SCAN's lattice, with the valence edge raised as spin–orbit coupling raises r²SCAN's. The code is our DFT code, but for the channel's lattice and spin–orbit shift and the glass's ε∞, which are VASP's.", "check_against_measurements": {"summary": "This method failed its check, against internal photoemission from one group on 12 channels and photoemission from seven groups on silicon. Between channels, a change in the insulator's conduction edge over the channel's valence edge was 0.68 eV off (root mean square), where 0.5 was allowed and predicting no change gives 0.70. A change of insulator was 0.69 eV off for electrons, against 0.64, and 0.87 for holes, against 0.92. Without silica, both were about twice as far off as predicting no change. Against internal photoemission, the conduction edges of insulators other than silica lay 0.5 eV too low on silicon, on average, and 0.5 eV too high on germanium. Barriers for holes were 0.7 eV too high on average, and Al₂O₃'s and HfO₂'s on silicon 0.9 to 2.3 eV too high. Nine of the alloy channels weren't compared, SiGe among them. The channel's gap, which the barrier for electrons subtracts, is unchecked, as are the density, the permittivity and the bonds.", "properties": {}}, "caveats": ["The potential feels no long-range field, and it sets where the ions near the interface end up, and so the interface's dipole. Melting eight pairs again in r²SCAN moved their mean barriers by up to 0.7 eV, and the standard errors leave that out.", "A stack has a gap if r²SCAN gives it over 0.3 eV at its one k-point. The others are averaged in, and the mean is unsound if they are the majority.", "By our own rule, a cell is partly crystallised if its cations' strongest Bragg peak is over half a perfect crystal's. Glassy ones have 0.15 to 0.4 of it, and some lie between.", "The hybrid's gaps of these glasses can miss those of real films by about 2 eV either way. Silica's is 9.9 eV against a measured 8.9 (Afanas'ev and Stesmans, 2000)."], "this_stack": {"electron_barrier_ev": 4.601, "hole_barrier_ev": 4.902, "r2scan_gap_at_one_k_point_ev": 1.156}, "mean_of_all_stacks": {"electron_barrier_ev": 4.162, "hole_barrier_ev": 5.341, "percent_with_a_gap": 90.0}, "partly_crystallised": false, "strongest_bragg_peak_of_the_cations": 0.142, "mean_atom_of_the_channel_faces": {"bonds_to_insulator_anions": 2.0, "bonds_to_insulator_cations": 0.062, "bonds_along_the_face": 0.0, "share_with_under_four_bonds": 0.0}, "largest_force_left_ev_angstrom": 0.083, "quench_ps": 13.8, "structure_from_learned_potential": {"lattice_angstrom": [[11.106, 0.0, 0.0], [0.0, 11.106, 0.0], [0.0, 0.0, 34.821]], "sites_fractional": [["Si", 0.0452, 0.0241, 0.4005], ["Ge", 0.2431, 0.2448, 0.3911], ["Si", 0.0268, 0.5223, 0.3979], ["Ge", 0.2339, 0.7268, 0.3944], ["Si", 0.5241, 0.0247, 0.4019], ["Ge", 0.7311, 0.235, 0.3981], ["Si", 0.5181, 0.5077, 0.3959], ["Ge", 0.7305, 0.7174, 0.3975], ["Si", 0.1197, 0.3821, 0.3565], ["Ge", 0.3889, 0.1217, 0.3576], ["Si", 0.1241, 0.8769, 0.358], ["Ge", 0.3801, 0.6171, 0.3573], ["Si", 0.6218, 0.3713, 0.3564], ["Ge", 0.884, 0.1172, 0.3633], ["Si", 0.6212, 0.8764, 0.3626], ["Ge", 0.8843, 0.6232, 0.3578], ["Si", 0.9988, 0.2482, 0.3201], ["Ge", 0.2514, 0.0005, 0.3188], ["Si", 0.0026, 0.753, 0.3186], ["Ge", 0.2481, 0.5003, 0.3175], ["Si", 0.5027, 0.2496, 0.3173], ["Ge", 0.7493, 0.9982, 0.3216], ["Si", 0.503, 0.752, 0.3203], ["Ge", 0.75, 0.4997, 0.3187], ["Si", 0.1223, 0.125, 0.2791], ["Ge", 0.3778, 0.375, 0.2791], ["Si", 0.1223, 0.625, 0.2791], ["Ge", 0.3778, 0.875, 0.2791], ["Si", 0.6223, 0.125, 0.2791], ["Ge", 0.8778, 0.375, 0.2791], ["Si", 0.6223, 0.625, 0.2791], ["Ge", 0.8778, 0.875, 0.2791], ["Si", 0.0027, 0.0, 0.2392], ["Ge", 0.2472, 0.25, 0.2392], ["Si", 0.0027, 0.5, 0.2392], ["Ge", 0.2472, 0.75, 0.2392], ["Si", 0.5027, 0.0, 0.2392], ["Ge", 0.7472, 0.25, 0.2392], ["Si", 0.5027, 0.5, 0.2392], ["Ge", 0.7472, 0.75, 0.2392], ["Si", 0.1223, 0.375, 0.1993], ["Ge", 0.3778, 0.125, 0.1993], ["Si", 0.1223, 0.875, 0.1993], ["Ge", 0.3778, 0.625, 0.1993], ["Si", 0.6223, 0.375, 0.1993], ["Ge", 0.8778, 0.125, 0.1993], ["Si", 0.6223, 0.875, 0.1993], ["Ge", 0.8778, 0.625, 0.1993], ["Si", 0.0027, 0.25, 0.1595], ["Ge", 0.2472, 0.0, 0.1595], ["Si", 0.0027, 0.75, 0.1595], ["Ge", 0.2472, 0.5, 0.1595], ["Si", 0.5027, 0.25, 0.1595], ["Ge", 0.7472, 0.0, 0.1595], ["Si", 0.5027, 0.75, 0.1595], ["Ge", 0.7472, 0.5, 0.1595], ["Si", 0.1223, 0.125, 0.1196], ["Ge", 0.3778, 0.375, 0.1196], ["Si", 0.1223, 0.625, 0.1196], ["Ge", 0.3778, 0.875, 0.1196], ["Si", 0.6223, 0.125, 0.1196], ["Ge", 0.8778, 0.375, 0.1196], ["Si", 0.6223, 0.625, 0.1196], ["Ge", 0.8778, 0.875, 0.1196], ["Si", 0.0112, 0.996, 0.0799], ["Ge", 0.2543, 0.2455, 0.0759], ["Si", 0.9999, 0.5016, 0.0786], ["Ge", 0.2471, 0.7492, 0.0814], ["Si", 0.5018, 0.0058, 0.0799], ["Ge", 0.7448, 0.2575, 0.0803], ["Si", 0.505, 0.4937, 0.08], ["Ge", 0.7552, 0.7452, 0.0811], ["Si", 0.1242, 0.3803, 0.0394], ["Ge", 0.3991, 0.128, 0.0319], ["Si", 0.136, 0.8735, 0.0386], ["Ge", 0.3806, 0.6246, 0.045], ["Si", 0.6247, 0.379, 0.0366], ["Ge", 0.8874, 0.1347, 0.0467], ["Si", 0.627, 0.874, 0.0464], ["Ge", 0.8847, 0.6337, 0.0366], ["Si", 0.0188, 0.2358, 0.0044], ["Ge", 0.3006, 0.9561, 0.9981], ["Si", 0.0403, 0.7327, 0.998], ["Ge", 0.243, 0.5217, 0.0031], ["Si", 0.5645, 0.2238, 0.9919], ["Ge", 0.7551, 0.0074, 0.0122], ["Si", 0.5056, 0.7511, 0.0091], ["Ge", 0.7126, 0.547, 0.0004], ["O", 0.3688, 0.8791, 0.5964], ["O", 0.9154, 0.8495, 0.5825], ["O", 0.1149, 0.2045, 0.6519], ["O", 0.005, 0.6711, 0.5487], ["B", 0.4349, 0.7429, 0.8481], ["B", 0.7626, 0.6344, 0.4717], ["O", 0.7817, 0.514, 0.4679], ["B", 0.026, 0.887, 0.7552], ["B", 0.8968, 0.1485, 0.8223], ["O", 0.2334, 0.3855, 0.5421], ["O", 0.701, 0.3933, 0.567], ["O", 0.2645, 0.9765, 0.9495], ["O", 0.6576, 0.1114, 0.9885], ["O", 0.5831, 0.1203, 0.8985], ["B", 0.2545, 0.2418, 0.8325], ["B", 0.9804, 0.9514, 0.5728], ["B", 0.1573, 0.3164, 0.6432], ["O", 0.6154, 0.6084, 0.4086], ["O", 0.3787, 0.1784, 0.8994], ["O", 0.5777, 0.8515, 0.5169], ["B", 0.8859, 0.4582, 0.8811], ["B", 0.4914, 0.3754, 0.6989], ["B", 0.5992, 0.0815, 0.6258], ["B", 0.8366, 0.4301, 0.4451], ["B", 0.4647, 0.0907, 0.8939], ["B", 0.4839, 0.6381, 0.5848], ["B", 0.1613, 0.8982, 0.5385], ["B", 0.1138, 0.534, 0.8171], ["B", 0.7194, 0.296, 0.5443], ["O", 0.4156, 0.6998, 0.8117], ["B", 0.2093, 0.0052, 0.7306], ["B", 0.1943, 0.0076, 0.9194], ["O", 0.6493, 0.7871, 0.8065], ["O", 0.7523, 0.4981, 0.954], ["O", 0.3009, 0.3008, 0.4348], ["B", 0.7759, 0.007, 0.6628], ["O", 0.4395, 0.7502, 0.7451], ["B", 0.3706, 0.289, 0.8815], ["O", 0.7683, 0.9139, 0.6885], ["O", 0.1085, 0.3856, 0.615], ["O", 0.094, 0.0811, 0.9221], ["O", 0.7931, 0.1788, 0.7239], ["O", 0.1041, 0.939, 0.5706], ["B", 0.6529, 0.499, 0.735], ["O", 0.5581, 0.5524, 0.5687], ["O", 0.8109, 0.1557, 0.8508], ["B", 0.6277, 0.2198, 0.9168], ["O", 0.849, 0.8797, 0.916], ["B", 0.6074, 0.4513, 0.585], ["B", 0.0988, 0.1455, 0.6858], ["O", 0.1741, 0.0562, 0.6966], ["B", 0.4028, 0.0038, 0.7696], ["B", 0.3353, 0.9112, 0.8789], ["O", 0.0085, 0.1015, 0.8301], ["O", 0.7859, 0.7234, 0.4455], ["B", 0.1127, 0.1607, 0.8303], ["O", 0.7699, 0.473, 0.745], ["B", 0.1013, 0.45, 0.7507], ["O", 0.0285, 0.6218, 0.8161], ["B", 0.7864, 0.7847, 0.9014], ["O", 0.3834, 0.413, 0.7141], ["O", 0.1638, 0.501, 0.8516], ["O", 0.033, 0.9615, 0.4427], ["B", 0.1108, 0.4903, 0.8865], ["B", 0.407, 0.3422, 0.4486], ["O", 0.369, 0.3926, 0.9017], ["O", 0.5472, 0.7377, 0.8645], ["B", 0.5204, 0.2926, 0.5117], ["B", 0.9763, 0.6888, 0.7871], ["O", 0.3408, 0.7948, 0.8675], ["O", 0.5988, 0.4137, 0.7131], ["O", 0.5976, 0.6572, 0.9882], ["B", 0.8981, 0.8705, 0.9517], ["O", 0.8624, 0.9413, 0.9812], ["O", 0.2438, 0.975, 0.4579], ["O", 0.7781, 0.3245, 0.438], ["O", 0.0115, 0.2422, 0.5757], ["O", 0.488, 0.0342, 0.6196], ["O", 0.1262, 0.6186, 0.4138], ["O", 0.9831, 0.4534, 0.565], ["O", 0.4903, 0.6583, 0.623], ["B", 0.8802, 0.5203, 0.7522], ["B", 0.8055, 0.2563, 0.8729], ["O", 0.1302, 0.1403, 0.406], ["B", 0.8207, 0.8929, 0.7231], ["B", 0.9696, 0.5713, 0.5714], ["O", 0.5132, 0.6637, 0.6881], ["O", 0.7554, 0.787, 0.864], ["B", 0.2704, 0.3972, 0.6991], ["O", 0.1207, 0.1309, 0.99], ["B", 0.7805, 0.1918, 0.7625], ["B", 0.6048, 0.0947, 0.7823], ["O", 0.7101, 0.6686, 0.5062], ["O", 0.4841, 0.0938, 0.777], ["O", 0.4441, 0.9666, 0.4361], ["O", 0.1391, 0.6328, 0.9854], ["O", 0.7588, 0.6938, 0.9268], ["O", 0.44, 0.9754, 0.8839], ["B", 0.2917, 0.4412, 0.928], ["O", 0.153, 0.2466, 0.8568], ["O", 0.0983, 0.9173, 0.5046], ["B", 0.3494, 0.8058, 0.5659], ["O", 0.2676, 0.8391, 0.5382], ["O", 0.6158, 0.203, 0.6208], ["O", 0.3303, 0.4613, 0.9647], ["O", 0.4148, 0.841, 0.9863], ["O", 0.8843, 0.3475, 0.8638], ["B", 0.3386, 0.3558, 0.5431], ["O", 0.8612, 0.0955, 0.6663], ["O", 0.5648, 0.4113, 0.6195], ["O", 0.9827, 0.2372, 0.9574], ["O", 0.6714, 0.9945, 0.7917], ["O", 0.818, 0.2253, 0.5456], ["B", 0.5606, 0.3006, 0.6368], ["O", 0.9405, 0.9188, 0.7286], ["O", 0.1756, 0.4686, 0.9192], ["O", 0.7813, 0.5191, 0.8878], ["O", 0.9173, 0.0534, 0.5667], ["O", 0.4526, 0.3231, 0.5444], ["O", 0.9508, 0.4528, 0.431], ["B", 0.3354, 0.9092, 0.4428], ["B", 0.0349, 0.3599, 0.5848], ["B", 0.642, 0.7641, 0.5117], ["O", 0.2561, 0.362, 0.662], ["O", 0.6933, 0.0074, 0.6341], ["O", 0.5662, 0.2712, 0.9478], ["B", 0.8888, 0.1519, 0.7004], ["O", 0.4048, 0.9009, 0.7914], ["O", 0.2124, 0.1607, 0.8049], ["B", 0.4919, 0.7265, 0.6553], ["B", 0.6498, 0.7694, 0.8451], ["O", 0.6657, 0.2003, 0.777], ["B", 0.4483, 0.9183, 0.6233], ["O", 0.8799, 0.1842, 0.7855], ["O", 0.7506, 0.8435, 0.751], ["B", 0.515, 0.6711, 0.7271], ["O", 0.9782, 0.4476, 0.7472], ["O", 0.895, 0.6389, 0.7626], ["O", 0.004, 0.1793, 0.7093], ["O", 0.5953, 0.6013, 0.7469], ["O", 0.0071, 0.8066, 0.7844], ["O", 0.4641, 0.4419, 0.4336], ["B", 0.9418, 0.7323, 0.578], ["O", 0.6227, 0.1244, 0.416], ["O", 0.6373, 0.2675, 0.5154], ["O", 0.3626, 0.2886, 0.8416], ["O", 0.4592, 0.283, 0.4782], ["O", 0.4976, 0.2909, 0.6702], ["B", 0.6913, 0.8761, 0.7832], ["O", 0.1388, 0.9346, 0.7536], ["O", 0.9077, 0.6339, 0.6007], ["O", 0.7302, 0.2713, 0.9039], ["O", 0.3263, 0.024, 0.7401], ["B", 0.7624, 0.5717, 0.9227], ["B", 0.1267, 0.949, 0.4688], ["B", 0.0682, 0.1458, 0.9535], ["O", 0.1673, 0.4192, 0.7196], ["O", 0.9901, 0.7899, 0.958], ["B", 0.9166, 0.1765, 0.5631], ["O", 0.1564, 0.4769, 0.785], ["O", 0.3191, 0.791, 0.4326], ["O", 0.9906, 0.5097, 0.8922], ["B", 0.4199, 0.7812, 0.7824], ["O", 0.407, 0.6979, 0.5609], ["O", 0.2237, 0.9637, 0.8842], ["O", 0.4813, 0.8493, 0.6544]]}, "structure_after_r2scan": {"lattice_angstrom": [[11.106, 0.0, 0.0], [0.0, 11.106, 0.0], [0.0, 0.0, 34.821]], "sites_fractional": [["Si", 0.0394, 0.024, 0.3986], ["Ge", 0.2419, 0.2419, 0.3944], ["Si", 0.024, 0.522, 0.3976], ["Ge", 0.2303, 0.7268, 0.393], ["Si", 0.5164, 0.027, 0.4018], ["Ge", 0.724, 0.2377, 0.3984], ["Si", 0.5083, 0.5098, 0.3919], ["Ge", 0.7192, 0.7154, 0.3987], ["Si", 0.1225, 0.3809, 0.3584], ["Ge", 0.3839, 0.1244, 0.3576], ["Si", 0.121, 0.8766, 0.3573], ["Ge", 0.376, 0.6233, 0.3544], ["Si", 0.6181, 0.3706, 0.3559], ["Ge", 0.8786, 0.1214, 0.3639], ["Si", 0.6167, 0.8763, 0.3638], ["Ge", 0.8782, 0.6248, 0.3593], ["Si", 0.9996, 0.249, 0.3207], ["Ge", 0.2501, 0.9992, 0.3184], ["Si", 0.9992, 0.7511, 0.3186], ["Ge", 0.2462, 0.4977, 0.317], ["Si", 0.5006, 0.2485, 0.3168], ["Ge", 0.7474, 0.9975, 0.3218], ["Si", 0.503, 0.7547, 0.3192], ["Ge", 0.7489, 0.4986, 0.3187], ["Si", 0.1223, 0.125, 0.2791], ["Ge", 0.3778, 0.375, 0.2791], ["Si", 0.1223, 0.625, 0.2791], ["Ge", 0.3778, 0.875, 0.2791], ["Si", 0.6223, 0.125, 0.2791], ["Ge", 0.8778, 0.375, 0.2791], ["Si", 0.6223, 0.625, 0.2791], ["Ge", 0.8778, 0.875, 0.2791], ["Si", 0.0027, 0.0, 0.2392], ["Ge", 0.2472, 0.25, 0.2392], ["Si", 0.0027, 0.5, 0.2392], ["Ge", 0.2472, 0.75, 0.2392], ["Si", 0.5027, 0.0, 0.2392], ["Ge", 0.7472, 0.25, 0.2392], ["Si", 0.5027, 0.5, 0.2392], ["Ge", 0.7472, 0.75, 0.2392], ["Si", 0.1223, 0.375, 0.1993], ["Ge", 0.3778, 0.125, 0.1993], ["Si", 0.1223, 0.875, 0.1993], ["Ge", 0.3778, 0.625, 0.1993], ["Si", 0.6223, 0.375, 0.1993], ["Ge", 0.8778, 0.125, 0.1993], ["Si", 0.6223, 0.875, 0.1993], ["Ge", 0.8778, 0.625, 0.1993], ["Si", 0.0027, 0.25, 0.1595], ["Ge", 0.2472, 0.0, 0.1595], ["Si", 0.0027, 0.75, 0.1595], ["Ge", 0.2472, 0.5, 0.1595], ["Si", 0.5027, 0.25, 0.1595], ["Ge", 0.7472, 0.0, 0.1595], ["Si", 0.5027, 0.75, 0.1595], ["Ge", 0.7472, 0.5, 0.1595], ["Si", 0.1223, 0.125, 0.1196], ["Ge", 0.3778, 0.375, 0.1196], ["Si", 0.1223, 0.625, 0.1196], ["Ge", 0.3778, 0.875, 0.1196], ["Si", 0.6223, 0.125, 0.1196], ["Ge", 0.8778, 0.375, 0.1196], ["Si", 0.6223, 0.625, 0.1196], ["Ge", 0.8778, 0.875, 0.1196], ["Si", 0.0085, 0.9978, 0.0803], ["Ge", 0.2505, 0.2471, 0.0765], ["Si", 0.9957, 0.5038, 0.0787], ["Ge", 0.2452, 0.749, 0.0816], ["Si", 0.4994, 0.0068, 0.0802], ["Ge", 0.7437, 0.2568, 0.0798], ["Si", 0.5005, 0.4958, 0.0799], ["Ge", 0.7521, 0.7477, 0.0811], ["Si", 0.1192, 0.3817, 0.0394], ["Ge", 0.3866, 0.1243, 0.0329], ["Si", 0.1293, 0.872, 0.0394], ["Ge", 0.3741, 0.6233, 0.0435], ["Si", 0.6176, 0.3783, 0.0365], ["Ge", 0.8815, 0.1286, 0.0449], ["Si", 0.6227, 0.8748, 0.0461], ["Ge", 0.8758, 0.6323, 0.0362], ["Si", 0.0153, 0.2343, 0.0054], ["Ge", 0.2902, 0.9525, 0.9986], ["Si", 0.0272, 0.7363, 0.9994], ["Ge", 0.2302, 0.5253, 0.0016], ["Si", 0.5464, 0.2204, 0.9952], ["Ge", 0.7467, 0.0042, 0.009], ["Si", 0.4998, 0.753, 0.0093], ["Ge", 0.7036, 0.5454, 0.9997], ["O", 0.3346, 0.8248, 0.5865], ["O", 0.8833, 0.7982, 0.5802], ["O", 0.0333, 0.2123, 0.6553], ["O", 0.9815, 0.6236, 0.5472], ["B", 0.4049, 0.7382, 0.8403], ["B", 0.7623, 0.6382, 0.4736], ["O", 0.7868, 0.5208, 0.4672], ["B", 0.0248, 0.8406, 0.7417], ["B", 0.8533, 0.1206, 0.8255], ["O", 0.1907, 0.3067, 0.5337], ["O", 0.6694, 0.3324, 0.5773], ["O", 0.2494, 0.9646, 0.9498], ["O", 0.6467, 0.1158, 0.9906], ["O", 0.5382, 0.1066, 0.9008], ["B", 0.2053, 0.2041, 0.8327], ["B", 0.9537, 0.8974, 0.5705], ["B", 0.1103, 0.298, 0.6421], ["O", 0.6082, 0.601, 0.4092], ["O", 0.333, 0.1608, 0.9001], ["O", 0.5847, 0.8084, 0.5436], ["B", 0.8416, 0.4386, 0.8796], ["B", 0.4417, 0.3475, 0.7055], ["B", 0.5417, 0.0363, 0.6284], ["B", 0.834, 0.4323, 0.4445], ["B", 0.4216, 0.0756, 0.894], ["B", 0.451, 0.5812, 0.5808], ["B", 0.1307, 0.8396, 0.5321], ["B", 0.0742, 0.5001, 0.8155], ["B", 0.691, 0.2493, 0.5495], ["O", 0.3906, 0.6994, 0.8031], ["B", 0.1798, 0.9999, 0.722], ["B", 0.1704, 0.9898, 0.9214], ["O", 0.6051, 0.8287, 0.806], ["O", 0.735, 0.4972, 0.9525], ["O", 0.3084, 0.2716, 0.4406], ["B", 0.7145, 0.9823, 0.6707], ["O", 0.4144, 0.7487, 0.7369], ["B", 0.3221, 0.2688, 0.8808], ["O", 0.7299, 0.8906, 0.6966], ["O", 0.0863, 0.3536, 0.6081], ["O", 0.0726, 0.0664, 0.9247], ["O", 0.7398, 0.1897, 0.7296], ["O", 0.0746, 0.8762, 0.5649], ["B", 0.6097, 0.4841, 0.7373], ["O", 0.5251, 0.4894, 0.5679], ["O", 0.7736, 0.1287, 0.8555], ["B", 0.5852, 0.2047, 0.9192], ["O", 0.8507, 0.8546, 0.9082], ["B", 0.5712, 0.3966, 0.5896], ["B", 0.0359, 0.1402, 0.687], ["O", 0.1301, 0.0655, 0.6929], ["B", 0.3579, 0.0078, 0.7649], ["B", 0.2989, 0.8945, 0.8758], ["O", 0.9615, 0.0604, 0.8294], ["O", 0.7641, 0.7307, 0.448], ["B", 0.066, 0.119, 0.8303], ["O", 0.7245, 0.4511, 0.7479], ["B", 0.0531, 0.401, 0.7524], ["O", 0.993, 0.5903, 0.8103], ["B", 0.7672, 0.7744, 0.8957], ["O", 0.3279, 0.3768, 0.7181], ["O", 0.1221, 0.4775, 0.8509], ["O", 0.0206, 0.9556, 0.4397], ["B", 0.0693, 0.4712, 0.8861], ["B", 0.4018, 0.3483, 0.4465], ["O", 0.3237, 0.3746, 0.8994], ["O", 0.5156, 0.7306, 0.858], ["B", 0.505, 0.2763, 0.5089], ["B", 0.9595, 0.6524, 0.7777], ["O", 0.3074, 0.7843, 0.8593], ["O", 0.541, 0.3955, 0.7221], ["O", 0.5912, 0.6588, 0.9882], ["B", 0.8778, 0.8672, 0.9464], ["O", 0.8142, 0.9492, 0.9668], ["O", 0.2289, 0.9611, 0.4585], ["O", 0.7682, 0.3305, 0.4381], ["O", 0.985, 0.1971, 0.5748], ["O", 0.4427, 0.9844, 0.6121], ["O", 0.1226, 0.6198, 0.4134], ["O", 0.9493, 0.4044, 0.5593], ["O", 0.4552, 0.6096, 0.6184], ["B", 0.8395, 0.4901, 0.7515], ["B", 0.7621, 0.2351, 0.8747], ["O", 0.1285, 0.1354, 0.4067], ["B", 0.8087, 0.8677, 0.7256], ["B", 0.9342, 0.522, 0.5662], ["O", 0.4678, 0.6257, 0.6841], ["O", 0.7252, 0.7845, 0.8592], ["B", 0.2194, 0.3558, 0.7009], ["O", 0.1152, 0.1283, 0.9907], ["B", 0.7332, 0.189, 0.7686], ["B", 0.5535, 0.0958, 0.7775], ["O", 0.7305, 0.6658, 0.5116], ["O", 0.4326, 0.0977, 0.7785], ["O", 0.4307, 0.977, 0.4365], ["O", 0.1262, 0.6384, 0.9852], ["O", 0.7307, 0.6886, 0.9218], ["O", 0.4012, 0.963, 0.8803], ["B", 0.2546, 0.4338, 0.9259], ["O", 0.0953, 0.2212, 0.852], ["O", 0.0756, 0.8746, 0.4983], ["B", 0.3154, 0.7429, 0.5585], ["O", 0.2309, 0.77, 0.531], ["O", 0.5518, 0.1583, 0.6268], ["O", 0.3039, 0.4654, 0.9603], ["O", 0.4084, 0.8429, 0.9866], ["O", 0.8352, 0.3274, 0.8628], ["B", 0.2973, 0.2816, 0.5336], ["O", 0.7806, 0.0858, 0.6727], ["O", 0.5181, 0.3682, 0.6237], ["O", 0.9748, 0.2336, 0.9587], ["O", 0.6182, 0.996, 0.7653], ["O", 0.784, 0.171, 0.551], ["B", 0.5108, 0.2609, 0.6431], ["O", 0.9295, 0.8678, 0.7185], ["O", 0.1362, 0.4588, 0.9189], ["O", 0.7414, 0.5067, 0.8855], ["O", 0.8973, 0.0043, 0.5687], ["O", 0.4119, 0.2539, 0.5349], ["O", 0.9492, 0.4473, 0.43], ["B", 0.3267, 0.9089, 0.4418], ["B", 0.0079, 0.3169, 0.5799], ["B", 0.656, 0.7423, 0.5273], ["O", 0.2102, 0.3351, 0.6623], ["O", 0.6291, 0.9644, 0.6434], ["O", 0.5266, 0.2572, 0.9504], ["B", 0.823, 0.1428, 0.705], ["O", 0.36, 0.8979, 0.7822], ["O", 0.1748, 0.1051, 0.8095], ["B", 0.4483, 0.6814, 0.6497], ["B", 0.6169, 0.7775, 0.8413], ["O", 0.6204, 0.196, 0.7852], ["B", 0.4059, 0.8676, 0.615], ["O", 0.834, 0.1675, 0.7899], ["O", 0.7668, 0.846, 0.7619], ["B", 0.4818, 0.6581, 0.7215], ["O", 0.9296, 0.4064, 0.7503], ["O", 0.8686, 0.6104, 0.7549], ["O", 0.9425, 0.1469, 0.7125], ["O", 0.5685, 0.5992, 0.7425], ["O", 0.0233, 0.7528, 0.7692], ["O", 0.4199, 0.4446, 0.4225], ["B", 0.9074, 0.6812, 0.5745], ["O", 0.6154, 0.1264, 0.4165], ["O", 0.6172, 0.2418, 0.5178], ["O", 0.309, 0.2598, 0.8413], ["O", 0.4832, 0.3327, 0.4752], ["O", 0.4578, 0.2598, 0.6783], ["B", 0.6636, 0.8898, 0.778], ["O", 0.1315, 0.8995, 0.7382], ["O", 0.8606, 0.5804, 0.5935], ["O", 0.6888, 0.2538, 0.9058], ["O", 0.2891, 0.0394, 0.7343], ["B", 0.7334, 0.5663, 0.92], ["B", 0.1107, 0.9283, 0.4657], ["B", 0.0564, 0.1389, 0.955], ["O", 0.1125, 0.3607, 0.7208], ["O", 0.9703, 0.8001, 0.9616], ["B", 0.8896, 0.1272, 0.5649], ["O", 0.1137, 0.4303, 0.7853], ["O", 0.3232, 0.792, 0.4295], ["O", 0.9487, 0.4848, 0.8911], ["B", 0.3878, 0.7812, 0.7738], ["O", 0.3755, 0.6353, 0.5549], ["O", 0.1878, 0.937, 0.8866], ["O", 0.4303, 0.8026, 0.6476]]}, "definitions": "The barrier for holes is the channel's valence edge less the insulator's, and that for electrons is the insulator's conduction edge less the channel's. By our own rule, the glass's valence edge passes over one filled level for every 20 anions, which in oxides usually puts it 0.2 to 0.7 eV under the highest, and with nitrogen can put it further. Its conduction edge passes over up to as many empty levels that are spread over fewer than ten atoms.", "run_times": ["r²SCAN and HSE06 on the channel's crystal in our DFT code (8 atoms): 40 s on 16 vCPUs (AMD EPYC).", "melt, quench and vibrations of the glass with PET-MAD, 6 runs (130 atoms): 1,594 to 1,760 s each on 4 vCPUs (Intel Xeon).", "r²SCAN relaxation of the glass in our DFT code, 6 runs (130 atoms): 505 to 1,236 s each on 16 vCPUs (AMD EPYC, Intel Xeon).", "levels of the glass in our DFT code, once with HSE06 and twice with dielectric-dependent PBE0, 6 runs (130 atoms): 222 to 370 s each on 16 vCPUs (AMD EPYC, Intel Xeon).", "melt and quench of the insulator on the channel with PET-MAD, 10 runs (254 atoms): 621 to 2,424 s each on 16 vCPUs (AMD EPYC, Intel Xeon).", "r²SCAN relaxation of the stack in our DFT code, 10 runs (254 atoms): 143 to 361 s each on 16 vCPUs (AMD EPYC, Intel Xeon)."]}